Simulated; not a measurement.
{"series": "Ions by the loss of X from WX3, in the gas", "what_changes": "the ligand X", "about": "These values are gathered from the members' own records, and the series may have further members that aren't given here. A pair of members is compared in the methods that have both. The methods disagree on it if two put it in opposite orders, each by more than any stated margin, and it's otherwise too close to tell if one is within that margin. Signs are counted likewise. A percentage is null where the mean size is within the margin. Agreement between methods doesn't show that they're right.", "quantities": [{"quantity": "the threshold at 0 K of dissociative attachment, with the electron on what is lost, in eV", "methods_and_checks": ["A threshold is the least energy that an electron has to bring for the parts at rest, with no barrier or resonance calculated, and a negative one means that the step gives out energy. Single points in PySCF, in a triple-zeta basis with diffuse functions (quadruple zeta for CCSD(T)), on ωB97X-D3(BJ) structures, with a shared spin–orbit shift and, unless the value is vertical, zero-point energy. A member may never have been made. Each ion has the lowest form that any start reached. Other isomers weren't searched for, and may lie lower. Thresholds of attachment aren't checked against measurements."], "members": [{"member": "e⁻ + WH3 → WH2 + H⁻ (X = H)", "ωB97M-V": 2.17, "PBE0-D3(BJ)": 2.21, "r²SCAN-D4": 2.21, "B2GP-PLYP-D3(BJ)": 2.35, "CCSD(T)": 2.15}, {"member": "e⁻ + WMe3 → WMe2 + CH3⁻ (X = Me)", "ωB97M-V": 2.97, "PBE0-D3(BJ)": 3.03, "r²SCAN-D4": 3.0, "B2GP-PLYP-D3(BJ)": 3.05, "CCSD(T)": 2.89}, {"member": "e⁻ + WF3 → WF2 + F⁻ (X = F)", "note": "The methods disagree on the spin of WF2: the singlet is lower in r²SCAN-D4, by up to 0.13 eV. The relaxed WF2 is taken as the triplet in every method. The methods disagree on the spin of WF2: the quintet is lower in r²SCAN-D4, by up to 0.09 eV. The relaxed WF2 is taken as the triplet in every method. Its own record has more doubts.", "ωB97M-V": 1.77, "PBE0-D3(BJ)": 2.2, "r²SCAN-D4": 2.46, "B2GP-PLYP-D3(BJ)": 1.86, "CCSD(T)": 1.87}, {"member": "e⁻ + WCl3 → WCl2 + Cl⁻ (X = Cl)", "note": "The triplet of WCl2 lies too close to its quintet to be sure of its spin.", "ωB97M-V": 0.87, "PBE0-D3(BJ)": 0.92, "r²SCAN-D4": 0.95, "B2GP-PLYP-D3(BJ)": 0.99, "CCSD(T)": 0.85}, {"member": "e⁻ + WBr3 → WBr2 + Br⁻ (X = Br)", "ωB97M-V": 0.49, "PBE0-D3(BJ)": 0.55, "r²SCAN-D4": 0.57, "B2GP-PLYP-D3(BJ)": 0.69, "CCSD(T)": 0.47}, {"member": "e⁻ + WI3 → WI2 + I⁻ (X = I)", "ωB97M-V": 0.02, "PBE0-D3(BJ)": 0.13, "r²SCAN-D4": 0.12, "B2GP-PLYP-D3(BJ)": 0.39, "CCSD(T)": 0.06}, {"member": "e⁻ + W(NH2)3 → W(NH2)2 + NH2⁻ (X = NH2, amido)", "note": "The methods disagree on the spin of W(NH2)2: the triplet is lower in ωB97M-V, by up to 0.04 eV. The relaxed W(NH2)2 is taken as the quintet in every method.", "ωB97M-V": 3.51, "PBE0-D3(BJ)": 3.54, "r²SCAN-D4": 3.5, "B2GP-PLYP-D3(BJ)": 3.55, "CCSD(T)": 3.36}, {"member": "e⁻ + W(OH)3 → W(OH)2 + OH⁻ (X = OH, hydroxo)", "note": "The methods disagree on the spin of W(OH)2: the singlet is lower in r²SCAN-D4, by up to 0.12 eV. The relaxed W(OH)2 is taken as the triplet in every method. The doublet of W(OH)3 lies too close to its quartet to be sure of its spin.", "ωB97M-V": 2.38, "PBE0-D3(BJ)": 2.83, "r²SCAN-D4": 3.02, "B2GP-PLYP-D3(BJ)": 2.46, "CCSD(T)": 2.42}, {"member": "e⁻ + W(OMe)3 → W(OMe)2 + OCH3⁻ (X = OMe, methoxo)", "note": "The methods disagree on the spin of W(OMe)2: the singlet is lower in r²SCAN-D4, by up to 0.12 eV. The relaxed W(OMe)2 is taken as the triplet in every method.", "ωB97M-V": 2.01, "PBE0-D3(BJ)": 2.18, "r²SCAN-D4": 2.43, "B2GP-PLYP-D3(BJ)": 2.18, "CCSD(T)": 2.1}], "agreement": {"margin": 0.05, "all methods": {"on_each_member's_sign": {"agree": 8, "disagree": 0, "too_close_to_tell": 1}, "on_each_pair's_order": {"agree": 32, "disagree": 2, "too_close_to_tell": 2}}, "PBE0-D3(BJ) against ωB97M-V": {"on_each_member's_sign": {"agree": 8, "disagree": 0, "too_close_to_tell": 1}, "on_each_pair's_order": {"agree": 33, "disagree": 0, "too_close_to_tell": 3}, "mean_difference": 0.156, "mean_absolute_difference_as_percent_of_the_mean_size": 8.6, "mean_absolute_difference_in_changes_between_members_as_percent_of_their_mean_size": 12.7}, "r²SCAN-D4 against ωB97M-V": {"on_each_member's_sign": {"agree": 8, "disagree": 0, "too_close_to_tell": 1}, "on_each_pair's_order": {"agree": 32, "disagree": 2, "too_close_to_tell": 2}, "mean_difference": 0.23, "mean_absolute_difference_as_percent_of_the_mean_size": 12.9, "mean_absolute_difference_in_changes_between_members_as_percent_of_their_mean_size": 21.8}, "B2GP-PLYP-D3(BJ) against ωB97M-V": {"on_each_member's_sign": {"agree": 8, "disagree": 0, "too_close_to_tell": 1}, "on_each_pair's_order": {"agree": 36, "disagree": 0}, "mean_difference": 0.148, "mean_absolute_difference_as_percent_of_the_mean_size": 8.2, "mean_absolute_difference_in_changes_between_members_as_percent_of_their_mean_size": 7.9}, "CCSD(T) against ωB97M-V": {"on_each_member's_sign": {"agree": 8, "disagree": 0, "too_close_to_tell": 1}, "on_each_pair's_order": {"agree": 35, "disagree": 0, "too_close_to_tell": 1}, "mean_difference": -0.00222, "mean_absolute_difference_as_percent_of_the_mean_size": 3.5, "mean_absolute_difference_in_changes_between_members_as_percent_of_their_mean_size": 6.8}}}, {"quantity": "the threshold at 0 K of dissociative ionisation, in eV", "methods_and_checks": ["A threshold is the least energy that an electron has to bring for the parts at rest, with no barrier or resonance calculated, and a negative one means that the step gives out energy. Single points in PySCF, in a triple-zeta basis with diffuse functions (quadruple zeta for CCSD(T)), on ωB97X-D3(BJ) structures, with a shared spin–orbit shift and, unless the value is vertical, zero-point energy. A member may never have been made. Each ion has the lowest form that any start reached. Other isomers weren't searched for, and may lie lower. The check that follows covers only the members that are marked as within it. On 16 measured thresholds of dissociative ionisation (of halomethanes, three hydrides and three carbonyls), ωB97M-V is off by a mean of 0.25 eV (2.1%), which passes the limit of 3% that was set beforehand, as do its trends."], "members": [{"member": "e⁻ + WH3 → WH2⁺ (rearranged) + H + 2 e⁻ (X = H)", "note": "WH2⁺ has 1 new H–H contact at a bonding distance (0.80 Å). So this value isn't comparable with an intact ion's.", "ωB97M-V": 11.24, "PBE0-D3(BJ)": 11.12, "r²SCAN-D4": 11.31, "B2GP-PLYP-D3(BJ)": 11.12, "CCSD(T)": 11.06}, {"member": "e⁻ + WF3 → WF2⁺ + F + 2 e⁻ (X = F)", "note": "The doublet of WF3 lies too close to its quartet to be sure of its spin.", "ωB97M-V": 13.86, "PBE0-D3(BJ)": 13.78, "r²SCAN-D4": 13.87, "B2GP-PLYP-D3(BJ)": 13.79, "CCSD(T)": 13.75}, {"member": "e⁻ + WCl3 → WCl2⁺ + Cl + 2 e⁻ (X = Cl)", "ωB97M-V": 12.5, "PBE0-D3(BJ)": 12.45, "r²SCAN-D4": 12.44, "B2GP-PLYP-D3(BJ)": 12.41, "CCSD(T)": 12.35}, {"member": "e⁻ + WBr3 → WBr2⁺ + Br + 2 e⁻ (X = Br)", "ωB97M-V": 11.66, "PBE0-D3(BJ)": 11.67, "r²SCAN-D4": 11.65, "B2GP-PLYP-D3(BJ)": 11.67, "CCSD(T)": 11.57}, {"member": "e⁻ + WI3 → WI2⁺ + I + 2 e⁻ (X = I)", "ωB97M-V": 10.78, "PBE0-D3(BJ)": 10.79, "r²SCAN-D4": 10.7, "B2GP-PLYP-D3(BJ)": 10.83, "CCSD(T)": 10.62}, {"member": "e⁻ + W(NH2)3 → W(NH2)2⁺ + NH2 + 2 e⁻ (X = NH2, amido)", "ωB97M-V": 10.65, "PBE0-D3(BJ)": 10.56, "r²SCAN-D4": 10.41, "B2GP-PLYP-D3(BJ)": 10.61, "CCSD(T)": 10.63}, {"member": "e⁻ + W(OH)3 → W(OH)2⁺ + OH + 2 e⁻ (X = OH, hydroxo)", "note": "The doublet of W(OH)3 lies too close to its quartet to be sure of its spin.", "ωB97M-V": 11.3, "PBE0-D3(BJ)": 11.23, "r²SCAN-D4": 11.23, "B2GP-PLYP-D3(BJ)": 11.22, "CCSD(T)": 11.19}, {"member": "e⁻ + W(OMe)3 → W(OMe)2⁺ + OCH3 + 2 e⁻ (X = OMe, methoxo)", "ωB97M-V": 10.24, "PBE0-D3(BJ)": 9.9, "r²SCAN-D4": 9.94, "B2GP-PLYP-D3(BJ)": 10.19, "CCSD(T)": 10.16}], "agreement": {"margin": 0.05, "all methods": {"on_each_member's_sign": {"agree": 8, "disagree": 0}, "on_each_pair's_order": {"agree": 26, "disagree": 1, "too_close_to_tell": 1}}, "PBE0-D3(BJ) against ωB97M-V": {"on_each_member's_sign": {"agree": 8, "disagree": 0}, "on_each_pair's_order": {"agree": 28, "disagree": 0}, "mean_difference": -0.0913, "mean_absolute_difference_as_percent_of_the_mean_size": 0.8, "mean_absolute_difference_in_changes_between_members_as_percent_of_their_mean_size": 8.7}, "r²SCAN-D4 against ωB97M-V": {"on_each_member's_sign": {"agree": 8, "disagree": 0}, "on_each_pair's_order": {"agree": 27, "disagree": 1}, "mean_difference": -0.085, "mean_absolute_difference_as_percent_of_the_mean_size": 0.9, "mean_absolute_difference_in_changes_between_members_as_percent_of_their_mean_size": 10.9}, "B2GP-PLYP-D3(BJ) against ωB97M-V": {"on_each_member's_sign": {"agree": 8, "disagree": 0}, "on_each_pair's_order": {"agree": 28, "disagree": 0}, "mean_difference": -0.0488, "mean_absolute_difference_as_percent_of_the_mean_size": 0.6, "mean_absolute_difference_in_changes_between_members_as_percent_of_their_mean_size": 4.9}, "CCSD(T) against ωB97M-V": {"on_each_member's_sign": {"agree": 8, "disagree": 0}, "on_each_pair's_order": {"agree": 27, "disagree": 0, "too_close_to_tell": 1}, "mean_difference": -0.113, "mean_absolute_difference_as_percent_of_the_mean_size": 1.0, "mean_absolute_difference_in_changes_between_members_as_percent_of_their_mean_size": 4.6}}}, {"quantity": "the threshold at 0 K of dissociative attachment, with the electron on what remains, in eV", "methods_and_checks": ["A threshold is the least energy that an electron has to bring for the parts at rest, with no barrier or resonance calculated, and a negative one means that the step gives out energy. Single points in PySCF, in a triple-zeta basis with diffuse functions (quadruple zeta for CCSD(T)), on ωB97X-D3(BJ) structures, with a shared spin–orbit shift and, unless the value is vertical, zero-point energy. A member may never have been made. Each ion has the lowest form that any start reached. Other isomers weren't searched for, and may lie lower. Thresholds of attachment aren't checked against measurements."], "members": [{"member": "e⁻ + WH3 → WH2⁻ + H (X = H)", "ωB97M-V": 2.19, "PBE0-D3(BJ)": 2.04, "r²SCAN-D4": 2.17, "B2GP-PLYP-D3(BJ)": 2.22, "CCSD(T)": 2.07}, {"member": "e⁻ + WF3 → WF2⁻ + F (X = F)", "note": "The methods disagree on the spin of WF2⁻: the doublet is lower in r²SCAN-D4, by up to 0.04 eV. The relaxed WF2⁻ is taken as the quartet in every method. The doublet of WF3 lies too close to its quartet to be sure of its spin.", "ωB97M-V": 4.16, "PBE0-D3(BJ)": 4.36, "r²SCAN-D4": 4.67, "B2GP-PLYP-D3(BJ)": 4.26, "CCSD(T)": 4.14}, {"member": "e⁻ + WCl3 → WCl2⁻ + Cl (X = Cl)", "note": "The methods disagree on the spin of WCl2⁻: the sextet is lower in PBE0-D3(BJ) and r²SCAN-D4, by up to 0.41 eV. The relaxed WCl2⁻ is taken as the quartet in every method.", "ωB97M-V": 2.31, "PBE0-D3(BJ)": 2.66, "r²SCAN-D4": 2.87, "B2GP-PLYP-D3(BJ)": 2.47, "CCSD(T)": 2.31}, {"member": "e⁻ + WBr3 → WBr2⁻ + Br (X = Br)", "note": "The quartet of WBr2⁻ lies too close to its sextet to be sure of its spin.", "ωB97M-V": 1.72, "PBE0-D3(BJ)": 1.76, "r²SCAN-D4": 1.89, "B2GP-PLYP-D3(BJ)": 1.97, "CCSD(T)": 1.64}, {"member": "e⁻ + WI3 → WI2⁻ + I (X = I)", "ωB97M-V": 0.59, "PBE0-D3(BJ)": 0.75, "r²SCAN-D4": 0.82, "B2GP-PLYP-D3(BJ)": 1.06, "CCSD(T)": 0.63}, {"member": "e⁻ + W(NH2)3 → W(NH2)2⁻ + NH2 (X = NH2, amido)", "ωB97M-V": 3.35, "PBE0-D3(BJ)": 3.55, "r²SCAN-D4": 3.57, "B2GP-PLYP-D3(BJ)": 3.46, "CCSD(T)": 3.24}, {"member": "e⁻ + W(OH)3 → W(OH)2⁻ + OH (X = OH, hydroxo)", "note": "The doublet of W(OH)3 lies too close to its quartet to be sure of its spin.", "ωB97M-V": 3.72, "PBE0-D3(BJ)": 3.92, "r²SCAN-D4": 4.11, "B2GP-PLYP-D3(BJ)": 3.85, "CCSD(T)": 3.68}, {"member": "e⁻ + W(OMe)3 → W(OMe)2⁻ + OCH3 (X = OMe, methoxo)", "ωB97M-V": 3.49, "PBE0-D3(BJ)": 3.49, "r²SCAN-D4": 3.71, "B2GP-PLYP-D3(BJ)": 3.79, "CCSD(T)": 3.57}], "agreement": {"margin": 0.05, "all methods": {"on_each_member's_sign": {"agree": 8, "disagree": 0}, "on_each_pair's_order": {"agree": 27, "disagree": 1}}, "PBE0-D3(BJ) against ωB97M-V": {"on_each_member's_sign": {"agree": 8, "disagree": 0}, "on_each_pair's_order": {"agree": 27, "disagree": 1}, "mean_difference": 0.125, "mean_absolute_difference_as_percent_of_the_mean_size": 6.0, "mean_absolute_difference_in_changes_between_members_as_percent_of_their_mean_size": 12.6}, "r²SCAN-D4 against ωB97M-V": {"on_each_member's_sign": {"agree": 8, "disagree": 0}, "on_each_pair's_order": {"agree": 28, "disagree": 0}, "mean_difference": 0.285, "mean_absolute_difference_as_percent_of_the_mean_size": 10.8, "mean_absolute_difference_in_changes_between_members_as_percent_of_their_mean_size": 15.7}, "B2GP-PLYP-D3(BJ) against ωB97M-V": {"on_each_member's_sign": {"agree": 8, "disagree": 0}, "on_each_pair's_order": {"agree": 28, "disagree": 0}, "mean_difference": 0.194, "mean_absolute_difference_as_percent_of_the_mean_size": 7.2, "mean_absolute_difference_in_changes_between_members_as_percent_of_their_mean_size": 11.3}, "CCSD(T) against ωB97M-V": {"on_each_member's_sign": {"agree": 8, "disagree": 0}, "on_each_pair's_order": {"agree": 28, "disagree": 0}, "mean_difference": -0.0313, "mean_absolute_difference_as_percent_of_the_mean_size": 2.3, "mean_absolute_difference_in_changes_between_members_as_percent_of_their_mean_size": 6.0}}}]}